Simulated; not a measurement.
{"film": "amorphous In–Ga–Zn oxide (In:Ga:Zn = 1:1:2)", "defect": "an oxygen vacancy", "method": "Plane-wave PAW DFT in VASP 6.6.1, with the potentials In_d, Ga_d_GW, Zn, O and H, at 450 eV, in a periodic amorphous cell of about 72 metal atoms, made self-consistent at the one k-point (¼, ¼, ¼). Each run begins with a rough one in PBEsol, which in a charged cell gives a BRMIX warning, as it starts from neutral atoms. Every run is a single point at a structure that r²SCAN relaxed in our DFT code, in a cell that a learned potential had quenched. A defect's structure is a minimum from a search about one site. It needn't be the lowest there, nor its charge the stable one. The cell has one defect for about 100 O, and a uniform background cancels any charge. Its O are matched to the perfect film's by the least movement, which also names any vacant site, and a distance from the defect is from the nearest of that site and its H. The O K edge is the absorption of X-rays by one O's 1s electron, in the dipole approximation, as the mean of three polarisations. The cell is made self-consistent, without spin, with a whole 1s electron or half of one taken from that O and from the cell, in the meta-GGA r²SCAN or LAK. With that density held, the empty levels are found at four special k-points. A line's energy is its level, plus the cost in total energy of the whole hole in the same functional, plus one constant for each method, which puts crystalline ZnO's highest peak at 537.6 eV, the median of seven published spectra, which span 1.1 eV. Lines are Gaussians, 1 eV wide at half height, and there are no vibrations or excitations of a second electron. Everything is for 528 to 548 eV. The edge is where the cross-section first reaches 0.25 Mb, the mean energy is weighted by it, and a peak is a maximum that stands out by 3% of the highest. An initial-state shift is the depth of r²SCAN's 1s level with no hole, less the mean in the perfect cell. For that, the levels of the half of the atoms that lie furthest from the defect are aligned with the perfect cell's. The O is the hydroxyl's, or at a vacancy the one within 4 Å whose level the vacancy changes most, up or down. It's compared with the O at the same site of the perfect film. A film's spectrum would be the mean over all its O. In, Ga and Zn count as bonded to O within 2.65, 2.35 and 2.5 Å, and to H within 2.45, 2.2 and 2.25, and H to O within 1.3.", "film's_making": "The film is modelled by 8 cubic, periodic and stoichiometric cells of 162 atoms, with no surface and no hydrogen of their own. A learned potential cooled each from a melt, at 30 K/ps from 1,900 to 700 K, at no pressure. Most compositions were cooled more slowly, but those like this one then tend to crystallise. r²SCAN relaxed the cells to zero pressure, though a cube keeps a shear stress of about 1 GPa, and aged them: it put a vacancy (neutral, and +2) or a proton at each O, or a hydride beside each metal atom, relaxed, undid that and relaxed again, and kept any form that was over 0.04 eV lower with no O–O or metal–metal bond. A wider search can still find lower ones. A sputtered or ALD film isn't made so, and its structure may differ.", "known_errors": "At three sites in r²SCAN with a whole hole, a 3×3×3 mesh in place of the four k-points changed the cross-section by 1% on average, and moved the edge and peaks by at most 0.1 eV, though a faint peak can come or go. No larger cell was tried, and no second code has repeated a spectrum.", "lab_check": "Six measured peaks of crystalline β-Ga₂O₃, In₂O₃ and Mg(OH)₂ were compared with our nearest ones. On the scale that we had fixed beforehand, from the highest peaks of ZnO and MgO, r²SCAN's with a whole hole were 1.0 eV off on average, or 30% of the peaks' spacing, which misses our bar of 15%. That matched different peaks of MgO, so after seeing the spectra we set the scale here on ZnO alone. On it the miss is 0.5 eV (15%) with a whole hole in either functional, which is no fresh test. Half a hole does as well on the oxides, but gives no separate first peak in the hydroxide. The heights weren't checked, and we found no measured spectrum of a film like these or of a defect.", "series": "O K edges: oxygen vacancies in amorphous In–Ga–Zn oxide (In:Ga:Zn = 1:1:2)", "cell": {"name": "cell 8, site 121", "atoms_with_no_defect": "In18 Ga18 Zn36 O90", "side_Å": 12.73, "film's_density_g/cm³": 5.67}, "charge": "0", "metals_about_the_vacant_site_in_the_perfect_film": "InZn2", "atoms_within_4_Å_of_the_defect_or_described_below,_by_their_numbers_in_this_cell,_xyz_in_Å": "the vacant site: 0.00 0.00 0.00; Zn 53: -0.36 0.79 -1.36; Zn 49: 1.41 -0.70 -0.41; In 2: -1.76 -1.03 0.26; O 98: -1.48 0.06 2.09; O 136: -1.79 2.11 -0.50; Zn 37: -1.42 1.94 1.48; In 16: 2.01 1.05 2.01; O 145: 2.23 0.12 -2.10; O 83: 0.75 2.39 -1.80; O 77: 3.08 -0.04 0.55; O 114: 1.77 -2.59 -0.01; O 115: -0.74 -2.71 1.50; O 128: -1.33 -0.05 -2.92; O 125: -1.48 -2.60 -1.23; O 140: 0.48 2.48 2.03; Zn 54: -0.38 -1.35 3.00; O 158: 1.35 -0.65 3.04; O 135: -3.52 -0.30 -0.78; O 155: 2.73 2.62 0.52; Ga 28: -1.53 -1.94 -2.92; In 9: 2.89 2.04 -1.54; Ga 21: 0.63 -3.74 0.87", "about_this_form": ["In r²SCAN this form's highest filled level lies 0.3 to 0.7 eV under the conduction edge. "], "O": "atom 98", "is": "the most changed O within 4 Å", "neighbours_(and_how_many_O_each_metal_has)": "Zn at 1.98 Å (4 O), Zn at 2.00 Å (4 O), In at 2.15 Å (5 O), In at 2.25 Å (6 O)", "from_the_defect_Å": 2.56, "in_the_perfect_film": "Zn at 1.98 Å (4 O), Zn at 1.99 Å (4 O), In at 2.18 Å (6 O), In at 2.18 Å (6 O)", "moved_from_there_Å": 0.16, "initial-state_shift_in_r²SCAN_eV": -0.42, "of_which_the_change_from_the_perfect_film_eV": 0.23, "absorption_in_the_perfect_film": {"cross-section_in_Mb_at_every_0.5_eV_from_528_eV": {"r²SCAN, whole hole": "0.00 0.00 0.00 0.00 0.01 0.03 0.09 0.16 0.25 0.46 0.81 1.03 0.91 0.73 0.67 0.68 0.69 0.73 0.78 0.85 0.84 0.78 0.74 0.74 0.71 0.59 0.48 0.42 0.38 0.36 0.36 0.35 0.34 0.32 0.31 0.34 0.37 0.39 0.38 0.39 0.40", "r²SCAN, half a hole": "0.00 0.00 0.00 0.01 0.04 0.08 0.12 0.18 0.28 0.51 0.82 0.94 0.87 0.80 0.75 0.71 0.71 0.77 0.90 1.01 1.00 0.96 0.92 0.95 0.92 0.78 0.66 0.57 0.49 0.47 0.45 0.43 0.40 0.37 0.38 0.41 0.43 0.43 0.43 0.46 0.45", "LAK, whole hole": "0.00 0.00 0.00 0.00 0.01 0.04 0.09 0.16 0.26 0.48 0.83 1.00 0.85 0.71 0.67 0.68 0.69 0.70 0.75 0.79 0.78 0.74 0.71 0.70 0.68 0.58 0.48 0.42 0.37 0.35 0.36 0.35 0.33 0.31 0.32 0.35 0.37 0.38 0.38 0.38 0.39"}, "peaks_in_eV_(and_Mb)": {"r²SCAN, whole hole": "533.5 (1.03), 537.7 (0.85)", "r²SCAN, half a hole": "533.4 (0.95), 537.7 (1.02), 539.6 (0.95)", "LAK, whole hole": "533.5 (1.00), 537.6 (0.79)"}, "edge_eV": {"r²SCAN, whole hole": 532.0, "r²SCAN, half a hole": 531.88, "LAK, whole hole": 531.98}, "mean_energy_eV": {"r²SCAN, whole hole": 538.59, "r²SCAN, half a hole": 538.81, "LAK, whole hole": 538.59}}, "absorption_with_the_defect": {"cross-section_in_Mb_at_every_0.5_eV_from_528_eV": {"r²SCAN, whole hole": "0.00 0.00 0.00 0.00 0.02 0.06 0.15 0.28 0.37 0.48 0.67 0.79 0.79 0.70 0.61 0.63 0.73 0.80 0.85 0.88 0.86 0.85 0.80 0.75 0.70 0.62 0.53 0.44 0.36 0.34 0.35 0.33 0.30 0.27 0.27 0.28 0.31 0.32 0.32 0.32 0.34", "r²SCAN, half a hole": "0.00 0.00 0.01 0.03 0.07 0.14 0.25 0.34 0.41 0.56 0.71 0.77 0.77 0.70 0.67 0.69 0.74 0.82 0.95 0.99 1.00 1.04 1.01 0.97 0.94 0.86 0.72 0.56 0.47 0.45 0.43 0.40 0.35 0.33 0.33 0.35 0.36 0.36 0.36 0.38 0.37", "LAK, whole hole": "0.00 0.00 0.00 0.00 0.02 0.07 0.16 0.28 0.36 0.48 0.68 0.78 0.75 0.67 0.60 0.64 0.73 0.78 0.82 0.82 0.81 0.80 0.76 0.72 0.68 0.62 0.53 0.43 0.35 0.33 0.34 0.32 0.29 0.27 0.27 0.29 0.31 0.31 0.31 0.32 0.33"}, "peaks_in_eV_(and_Mb)": {"r²SCAN, whole hole": "533.8 (0.80), 537.5 (0.88)", "r²SCAN, half a hole": "533.7 (0.78), 538.5 (1.04)", "LAK, whole hole": "533.6 (0.78), 537.2 (0.82)"}, "edge_eV": {"r²SCAN, whole hole": 531.36, "r²SCAN, half a hole": 531.0, "LAK, whole hole": 531.35}, "mean_energy_eV": {"r²SCAN, whole hole": 538.39, "r²SCAN, half a hole": 538.54, "LAK, whole hole": 538.38}}, "change_from_the_perfect_film_eV": {"edge": {"r²SCAN, whole hole": -0.63, "r²SCAN, half a hole": -0.88, "LAK, whole hole": -0.62}, "mean energy": {"r²SCAN, whole hole": -0.2, "r²SCAN, half a hole": -0.27, "LAK, whole hole": -0.21}}, "run_times": ["r²SCAN ground state, with core levels and field gradients, in VASP, 2 runs (161 to 162 atoms): 724 to 1,167 s each on 16 vCPUs (AMD EPYC).", "r²SCAN single point with a core hole, and its absorption at that density, in VASP, 2 runs (161 to 162 atoms): 1,762 to 2,644 s each on 16 vCPUs (Intel Xeon).", "r²SCAN single point with half a core hole, and its absorption at that density, in VASP, 2 runs (161 to 162 atoms): 1,758 to 2,748 s each on 16 vCPUs (AMD EPYC).", "LAK single point with a core hole, and its absorption at that density, in VASP, 2 runs (161 to 162 atoms): 2,121 to 3,008 s each on 16 vCPUs (AMD EPYC, Intel Xeon).", "LAK ground state, with core levels and field gradients, in VASP, 2 runs (161 to 162 atoms): 832 to 1,160 s each on 16 vCPUs (AMD EPYC, Intel Xeon)."]}